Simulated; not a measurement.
{"formula": "Sc6GeTe3S2", "space_group": "C2/m", "property": "Bader charges", "method": {"name": "r²SCAN, with Bader's analysis of the density", "program": "our DFT code", "known_error": "In our tests on over 100 crystals, our DFT code's and VASP's mean charges of an element differed by 0.01 e in the median, and by about 0.3 e at most, in perchlorates, where our DFT code's match a calculation with all the electrons."}, "notes": ["A Bader charge is not an oxidation state: in a salt it's usually smaller, and in an alloy it also counts how the atoms share the space.", "Our own script averages the atoms' charges, and gives any maximum of the density on a bond between two like atoms of a non-metal or metalloid to those atoms.", "Electrons between the atoms, as in an electride, count as an atom's unless the density has a maximum there.", "The values leave out spin–orbit coupling."], "values": {"mean_charges_e": {"Sc": 1.58, "Ge": -2.1, "Te": -1.33, "S": -1.69}, "mean_basin_volumes_Å3": {"Sc": 11.8, "Ge": 31.1, "Te": 36.2, "S": 26.7}}, "structure": {"cell": {"a": 6.785, "b": 11.737, "c": 7.001, "beta": 108.87}, "sites": [["Sc", "4i", 0.2663, 0, 0.7933], ["Sc", "8j", 0.2367, 0.1677, 0.2076], ["Ge", "2a", 0, 0, 0], ["Te", "2d", 0, 0.5, 0.5], ["Te", "4h", 0, 0.1659, 0.5], ["S", "4g", 0, 0.3334, 0]], "relaxed_in": "r²SCAN", "starting_structure": "a calculated one from the Alexandria database"}, "ground_state": {"method": "r²SCAN", "program": "our DFT code", "energy_above_hull_meV_per_atom": 30, "magnetic_order": "none"}, "run_times": {"this_property": ["Our DFT code, r²SCAN single point with Bader charges (12 atoms, 360 k-points): 23 s on 16 vCPUs (AMD EPYC)."]}}